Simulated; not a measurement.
{"material": "amorphous SiO₂/largely crystalline HfO₂ with an oxide layer of 75% Pm and 25% W", "family": "dipole layers between amorphous silica and largely crystalline hafnia", "design": {"dopant": "W", "codopant": "Pm", "share": 75}, "added_cations_1e14_per_cm2": {"Pm": 5.44, "W": 1.81}, "method": "Learned potentials made this structure. NEP89 quenched the two films, and PET-MAD relaxed them, and then, with every mass set to 25 u, melted the middle of the stack at 5000 K, held it at 3200 K for 4.5 ps, cooled it to 1400 K in 9 ps and then to 100 K, and relaxed it. r²SCAN in our DFT code at 500 eV (PAW, Γ point, dipole correction) then relaxed it for up to 12 steps, towards 0.12 eV/Å. Atoms tagged 0 stayed where the potentials put them, and those tagged 2 moved as one body. The undoped stacks' and crystalline oxides' values were calculated beforehand in our DFT code, with the same PAW files. A threshold shift is the vacuum step of a blank, which is the same stack with a layer of HfO₂, less this stack's. The learned potential is poor for open 4f shells, so it melted La in place of Pm, and only the DFT relaxation tells the two apart. There Pm is trivalent, with its 4f electrons held in the core, so their levels are left out of the gap.", "check_against_measurements": "This method missed its check: for six elements, differences between mean shifts were 0.32 V off, where 0.25 was allowed and predicting no change gives 0.44. That supports a large change's direction, and not its size. The other quantities are unchecked. No measured shift was compared for Pm. No measured shift was compared for W.", "limits": "There is no silicon channel, gate metal or fixed charge, and the layer was put at the interface by hand. The potentials have no explicit long-range electrostatics. PET-MAD's energies favour large dipoles more than r²SCAN's do, so it probably exaggerates differences between layers. The slab's free faces can set its gap. The melt's height is fixed by an assumed volume for each oxide, which the added thickness mostly repeats.", "note": "This is one small glass. Its step scatters from glass to glass by 0.6 to 1.2 V, depending on the layer, so only the mean of many is a prediction. A state's shares are as our DFT code divides it among the atoms, and another division would give other shares.", "caution": "Some of these results are doubtful; see the notes after them.", "zero_of_the_shifts": "The blank only adds HfO₂ to HfO₂, which should shift nothing, yet its vacuum step lies 0.26 ± 0.05 V from that of the stack with no layer, for an unknown cause. So the zero of these shifts is unsure by about that much, and those from the blank were mostly more negative than the measured ones.", "threshold_shift_of_all_cells_V": {"mean": -0.418, "standard_error": 0.075, "cells": 128, "mean_from_the_stack_with_no_layer": -0.153}, "r2SCAN": {"vacuum_step_hafnia_less_silica_eV": -2.679, "slab_gap_eV": 2.492, "highest_filled_state_shares": {"Si": 0.01, "O": 0.97, "Hf": 0.0, "Pm": 0.0, "W": 0.02}, "lowest_empty_state_shares": {"Si": 0.0, "O": 0.42, "Hf": 0.49, "Pm": 0.1, "W": 0.0}, "threshold_shift_V": 1.519, "largest_force_left_eV_per_angstrom": 0.078, "dopants": {"Pm": {"effective_coordination_number": 5.37, "oxygen_bond_angstrom": 2.353, "share_of_its_oxygens_on_Si": 0.36, "share_of_its_oxygens_on_Hf": 0.61}, "W": {"effective_coordination_number": 4.29, "oxygen_bond_angstrom": 1.817, "share_of_its_oxygens_on_Si": 0.1, "share_of_its_oxygens_on_Hf": 0.3}}, "Si_O_Si_bridges": 43, "oxygens_on_one_Si": 10, "O_O_bonds": 0}, "structure_from_the_learned_potentials": {"cell_angstrom": [10.5, 10.5, 30.0], "elements": "Si Si O O Si O Si O Si Si O O O O O O Si O O Si O O Si O O O O O Si O O O O Si O O Si Si O O Si O Si Si O O Si Si O O O O O O Si O O O O O O O Si O O Si O Si Si O O Si O O O O O O Hf O Hf O O O Hf O O O O O O O Hf O O Hf O O O Hf O Hf Hf Hf Hf O Hf O Hf Hf O Hf O O O O O Hf O O Hf Hf O O Hf Hf O O O O O O O O O Hf Hf O O O Hf O Hf Hf O O O Pm O Pm O O W O O O W Pm Pm Pm Pm O O O O O O", "tags": "01010000111000011101111001001111111001100001110001010110001110011110111022211112211121111122122211112122122121122121211221212111121112221121111211111111111111111111111", "positions_angstrom": [[4.026, 0.804, 6.118], [0.194, 1.506, 12.61], [7.85, 9.579, 5.272], [6.145, 5.418, 10.125], [6.425, 9.243, 6.03], [7.815, 1.216, 8.486], [9.622, 6.257, 5.947], [5.628, 2.714, 8.765], [4.423, 5.607, 13.931], [4.059, 3.224, 8.836], [1.489, 6.398, 9.109], [0.784, 2.546, 5.427], [5.471, 4.987, 5.478], [0.204, 5.222, 5.247], [9.85, 6.064, 7.566], [3.951, 3.971, 10.272], [7.209, 2.597, 9.126], [1.617, 10.124, 9.559], [6.724, 6.075, 7.539], [4.707, 5.282, 10.841], [7.837, 4.036, 8.614], [2.759, 2.177, 8.89], [0.294, 4.455, 11.339], [9.876, 7.841, 5.6], [8.093, 5.905, 5.438], [3.758, 6.542, 10.55], [2.8, 4.302, 5.366], [1.184, 4.244, 7.44], [8.559, 6.171, 12.965], [8.295, 6.675, 9.489], [10.134, 8.382, 10.49], [2.044, 9.102, 13.835], [9.606, 5.166, 12.178], [7.269, 5.54, 8.942], [2.309, 0.194, 15.956], [3.598, 0.368, 7.651], [8.024, 10.09, 8.395], [2.147, 6.667, 10.593], [9.098, 7.087, 14.198], [4.524, 2.376, 5.962], [1.084, 0.961, 5.73], [5.212, 10.276, 5.646], [9.383, 9.387, 5.842], [8.566, 7.95, 10.453], [9.256, 1.743, 13.347], [0.559, 2.907, 11.843], [1.238, 4.073, 5.828], [2.177, 0.593, 8.44], [4.113, 4.438, 7.619], [6.267, 0.638, 12.577], [6.049, 7.687, 5.631], [5.55, 6.446, 14.766], [2.629, 0.649, 5.249], [8.096, 7.366, 11.908], [3.228, 8.144, 14.36], [6.734, 9.429, 7.632], [9.28, 9.691, 7.447], [1.032, 0.646, 7.318], [7.53, 2.556, 10.683], [10.433, 4.43, 9.747], [4.913, 5.049, 12.457], [10.432, 10.447, 5.149], [4.257, 4.004, 6.061], [5.063, 2.188, 17.446], [1.574, 5.446, 11.527], [0.888, 9.363, 10.802], [7.982, 9.355, 9.847], [0.467, 5.274, 8.46], [1.364, 10.27, 14.71], [3.375, 8.072, 16.002], [1.944, 8.176, 11.199], [6.55, 6.152, 5.945], [5.464, 9.841, 24.04], [7.93, 8.422, 22.697], [2.914, 9.965, 24.153], [1.086, 7.056, 15.53], [4.25, 6.137, 20.023], [0.14, 1.383, 22.03], [3.176, 9.836, 17.671], [10.437, 9.992, 24.196], [9.766, 1.418, 23.843], [1.267, 8.734, 17.982], [0.177, 8.276, 22.088], [8.79, 3.886, 16.547], [9.533, 4.756, 23.71], [2.094, 4.982, 17.916], [6.595, 8.242, 18.563], [0.706, 3.08, 16.184], [4.219, 3.477, 19.703], [0.159, 4.752, 22.083], [3.026, 6.622, 24.08], [7.954, 4.57, 22.526], [1.033, 1.278, 19.632], [0.53, 3.081, 23.989], [8.399, 6.448, 24.171], [6.686, 10.026, 22.47], [4.952, 10.115, 16.767], [7.07, 10.444, 15.348], [5.442, 4.916, 22.116], [2.714, 4.841, 19.833], [5.494, 1.366, 22.234], [5.032, 8.133, 19.791], [4.169, 8.304, 23.591], [1.859, 3.077, 22.464], [5.664, 1.411, 19.404], [2.682, 8.331, 22.177], [1.57, 10.028, 22.546], [10.244, 2.575, 18.691], [4.221, 1.118, 23.844], [8.14, 9.822, 18.819], [1.472, 6.597, 20.316], [9.591, 8.097, 23.748], [0.339, 6.508, 24.052], [5.335, 8.407, 21.844], [2.759, 4.87, 22.236], [9.124, 4.935, 19.238], [5.747, 1.808, 24.851], [5.795, 4.718, 20.054], [6.916, 10.438, 20.446], [8.616, 3.028, 24.552], [6.895, 6.396, 22.653], [9.751, 7.805, 15.887], [8.005, 0.938, 23.122], [1.598, 3.15, 20.434], [4.288, 5.005, 23.745], [8.087, 6.565, 18.629], [1.193, 1.218, 13.919], [1.609, 9.966, 20.511], [3.554, 0.31, 11.743], [3.445, 3.082, 23.914], [7.108, 0.92, 18.026], [6.939, 6.452, 20.58], [4.615, 1.472, 14.834], [5.518, 6.834, 24.027], [2.699, 1.213, 22.322], [1.652, 6.532, 22.482], [10.341, 4.312, 17.56], [4.478, 10.174, 19.386], [5.977, 4.361, 24.531], [10.313, 6.526, 17.627], [1.976, 6.972, 17.221], [6.464, 5.288, 18.271], [0.48, 8.387, 19.837], [6.806, 2.875, 23.612], [3.588, 7.939, 18.422], [7.933, 6.737, 16.595], [2.403, 1.146, 18.305], [6.238, 8.335, 15.932], [7.056, 2.452, 15.322], [6.722, 4.725, 15.945], [10.404, 9.778, 15.206], [8.67, 9.173, 17.038], [5.866, 1.15, 16.018], [9.038, 8.06, 19.691], [0.373, 0.112, 11.748], [9.94, 10.495, 19.375], [4.954, 9.959, 12.288], [7.104, 2.799, 12.73], [9.29, 1.557, 15.73], [2.874, 2.695, 16.084], [9.085, 3.255, 20.606], [6.821, 2.93, 20.207], [4.1, 4.351, 14.907], [3.208, 6.67, 13.698], [5.442, 8.876, 11.051], [4.618, 8.936, 13.904], [7.547, 5.06, 13.585]]}, "structure_after_r2SCAN": {"cell_angstrom": [10.5, 10.5, 30.0], "elements": "Si Si O O Si O Si O Si Si O O O O O O Si O O Si O O Si O O O O O Si O O O O Si O O Si Si O O Si O Si Si O O Si Si O O O O O O Si O O O O O O O Si O O Si O Si Si O O Si O O O O O O Hf O Hf O O O Hf O O O O O O O Hf O O Hf O O O Hf O Hf Hf Hf Hf O Hf O Hf Hf O Hf O O O O O Hf O O Hf Hf O O Hf Hf O O O O O O O O O Hf Hf O O O Hf O Hf Hf O O O Pm O Pm O O W O O O W Pm Pm Pm Pm O O O O O O", "tags": "01010000111000011101111001001111111001100001110001010110001110011110111022211112211121111122122211112122122121122121211221212111121112221121111211111111111111111111111", "positions_angstrom": [[4.026, 0.804, 6.118], [0.297, 1.523, 12.537], [7.85, 9.579, 5.272], [6.177, 5.412, 10.121], [6.425, 9.243, 6.03], [7.815, 1.216, 8.486], [9.622, 6.257, 5.947], [5.628, 2.714, 8.765], [4.558, 5.675, 13.928], [4.062, 3.228, 8.834], [1.508, 6.386, 9.113], [0.784, 2.546, 5.427], [5.471, 4.987, 5.478], [0.204, 5.222, 5.247], [9.85, 6.064, 7.566], [3.961, 3.978, 10.276], [7.215, 2.607, 9.108], [1.639, 10.119, 9.565], [6.724, 6.075, 7.539], [4.744, 5.273, 10.842], [7.846, 4.032, 8.563], [2.764, 2.176, 8.899], [0.35, 4.445, 11.297], [9.876, 7.841, 5.6], [8.093, 5.905, 5.438], [3.8, 6.544, 10.566], [2.8, 4.302, 5.366], [1.184, 4.244, 7.44], [8.651, 6.171, 12.904], [8.327, 6.654, 9.473], [10.157, 8.364, 10.492], [2.165, 9.196, 13.808], [9.616, 5.072, 12.14], [7.288, 5.527, 8.923], [2.519, 0.342, 15.866], [3.598, 0.368, 7.651], [8.024, 10.09, 8.395], [2.187, 6.666, 10.582], [9.35, 7.095, 14.037], [4.524, 2.376, 5.962], [1.084, 0.961, 5.73], [5.212, 10.276, 5.646], [9.383, 9.387, 5.842], [8.591, 7.935, 10.42], [9.359, 1.823, 13.279], [0.672, 2.903, 11.766], [1.238, 4.073, 5.828], [2.177, 0.593, 8.44], [4.113, 4.438, 7.619], [6.183, 0.968, 12.549], [6.049, 7.687, 5.631], [5.696, 6.536, 14.727], [2.629, 0.649, 5.249], [8.106, 7.34, 11.873], [3.371, 8.234, 14.286], [6.734, 9.429, 7.632], [9.28, 9.691, 7.447], [1.032, 0.646, 7.318], [7.575, 2.627, 10.655], [10.44, 4.42, 9.732], [4.991, 5.058, 12.462], [10.432, 10.447, 5.149], [4.257, 4.004, 6.061], [5.168, 2.271, 17.395], [1.596, 5.461, 11.53], [0.911, 9.345, 10.791], [7.999, 9.34, 9.842], [0.467, 5.274, 8.46], [1.516, 10.383, 14.681], [3.574, 8.167, 15.925], [1.972, 8.172, 11.195], [6.55, 6.152, 5.945], [5.603, 10.02, 23.88], [8.069, 8.601, 22.537], [3.053, 10.144, 23.993], [1.271, 7.218, 15.432], [4.434, 6.272, 19.864], [0.247, 1.601, 21.862], [3.356, 9.992, 17.596], [10.576, 10.172, 24.036], [9.905, 1.597, 23.683], [1.434, 8.865, 17.867], [0.315, 8.438, 21.939], [9.05, 4.091, 16.298], [9.672, 4.935, 23.55], [2.241, 5.116, 17.8], [6.714, 8.344, 18.367], [0.925, 3.089, 16.195], [4.4, 3.627, 19.607], [0.282, 4.914, 21.923], [3.164, 6.801, 23.921], [8.093, 4.749, 22.366], [1.133, 1.445, 19.474], [0.668, 3.26, 23.83], [8.538, 6.627, 24.011], [6.824, 10.205, 22.31], [5.134, 10.191, 16.701], [7.154, 10.473, 15.168], [5.586, 5.078, 21.967], [2.887, 4.998, 19.701], [5.632, 1.545, 22.074], [5.212, 8.254, 19.657], [4.308, 8.483, 23.431], [1.998, 3.256, 22.304], [5.815, 1.572, 19.289], [2.821, 8.51, 22.017], [1.709, 10.207, 22.387], [10.281, 2.696, 18.609], [4.36, 1.297, 23.684], [8.279, 9.934, 18.654], [1.629, 6.755, 20.17], [9.73, 8.276, 23.588], [0.478, 6.687, 23.892], [5.477, 8.57, 21.71], [2.898, 5.048, 22.076], [9.264, 5.1, 19.077], [5.885, 1.987, 24.692], [5.993, 4.861, 19.895], [7.08, 10.556, 20.298], [8.755, 3.207, 24.392], [7.034, 6.575, 22.493], [9.904, 7.898, 15.721], [8.143, 1.117, 22.962], [1.729, 3.324, 20.276], [4.427, 5.184, 23.585], [8.254, 6.729, 18.39], [1.256, 1.305, 13.88], [1.725, 10.151, 20.379], [3.409, 0.558, 11.927], [3.584, 3.261, 23.754], [7.254, 1.033, 17.855], [7.066, 6.632, 20.424], [4.778, 1.596, 14.84], [5.656, 7.013, 23.868], [2.838, 1.392, 22.162], [1.791, 6.711, 22.323], [10.517, 4.429, 17.443], [4.648, 10.334, 19.3], [6.116, 4.54, 24.372], [10.419, 6.654, 17.465], [2.156, 7.118, 17.117], [6.651, 5.388, 18.096], [0.598, 8.567, 19.683], [6.945, 3.054, 23.452], [3.737, 8.1, 18.345], [8.033, 6.83, 16.368], [2.544, 1.315, 18.201], [6.341, 8.428, 15.826], [7.267, 2.546, 15.31], [6.908, 4.839, 15.82], [10.557, 9.928, 15.224], [8.747, 9.171, 16.917], [6.091, 1.217, 15.95], [9.17, 8.182, 19.55], [0.393, 0.095, 11.748], [10.102, 10.573, 19.171], [4.898, 10.253, 12.27], [7.352, 2.894, 12.701], [9.583, 1.821, 15.563], [3.132, 2.754, 16.081], [9.264, 3.514, 20.484], [7.041, 3.078, 20.093], [4.278, 4.459, 14.977], [3.352, 6.746, 13.657], [5.298, 9.307, 10.902], [4.742, 9.043, 13.802], [7.629, 5.106, 13.587]]}, "notes_on_the_results": {"known_limit": "Where our DFT code holds a lanthanide's 4f shell in the core, it uses pslibrary's PAW files with an added f projector. That projector was set by agreement with VASP, so a repeat in VASP isn't wholly independent. "}, "run_times": ["melt and quench of 2 cells with the learned potential PET-MAD, 64 runs (167 atoms): 3,200 to 5,192 s each on 4 vCPUs (AMD EPYC, Intel Xeon).", "r²SCAN relaxation in our DFT code, 128 runs (167 atoms): 168 to 844 s each on 16 vCPUs (AMD EPYC, Intel Xeon).", "HSE06 single point in our DFT code, 4 runs (167 atoms): 476 to 1,114 s each on 16 vCPUs (AMD EPYC, Intel Xeon)."]}